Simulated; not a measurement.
{"formula": "Mg2FeTaO6", "space_group": "R3", "property": "refractive index and optical absorption", "method": {"name": "r²SCAN+U by independent particles, moved to HSE06's gap, without excitons, local fields, phonons or spin–orbit coupling", "program": "dft", "known_error": "We have no test on magnets, and in our tests on 54 other crystals with direct gaps over 1.2 eV, it missed the refractive index measured below the gap by 3% on average."}, "notes": ["In a magnet one shift for all transitions is crude, and those within an ion's own shell, which colour many such crystals, are missing.", "The onsets share the error of HSE06's gap. In our tests on 44 magnetic insulators of 3d metals, HSE06 missed the measured gap, mostly an edge of absorption, by 0.7 eV on average, and was usually too wide.", "The remaining notes are on the crystal's structure and ground state.", "In our tests on oxides, the gap in r²SCAN with a U missed measured ones by 0.5 eV on average, and was about as often too wide as too narrow.", "r²SCAN+U can choose the wrong magnetic order, or give one to a crystal that really has none."], "values": {"refractive_index_at_long_wavelengths": 2.03, "electronic_permittivity": 4.1, "refractive_index_at_589_nm": 2.08, "refractive_index_at_589_nm_by_polarisation": {"across c": 2.1, "along c": 2.05}, "birefringence_at_long_wavelengths": 0.049, "birefringence_at_589_nm": 0.054, "abbe_number": 25, "onset_of_direct_absorption_at_1_per_μm_eV": 4.16, "onset_above_band_gap_eV": 0.15, "onset_of_direct_absorption_at_10_per_μm_eV": 4.27, "direct_absorption_at_589_nm_per_μm": 0, "efficiency_of_an_ideal_solar_cell_0.5_μm_thick_by_direct_absorption_percent": 0.0}, "structure": {"cell": {"a": 5.14, "c": 13.881}, "sites": [["Mg", "3a", 0, 0, 0], ["Mg", "3a", 0, 0, 0.4987], ["Fe", "3a", 0, 0, 0.7129], ["Ta", "3a", 0, 0, 0.2084], ["O", "9b", 0.0373, 0.348, 0.2726], ["O", "9b", 0.042, 0.6832, 0.7746]], "relaxed_in": "r²SCAN+U (U = 2.5 eV on Fe)", "starting_structure": "a calculated one from the Alexandria database"}, "ground_state": {"method": "r²SCAN+U", "program": "dft", "energy_above_hull_meV_per_atom": 29, "magnetic_order": "antiferromagnetic"}, "notes_on_the_results": {"notes": ["Every transition is moved up by 1.10 eV, which makes the least direct gap 4.16 eV, as in HSE06. The band gap in HSE06 is 4.01 eV, and without phonons nothing is absorbed between the two.", "The transition across r²SCAN+U's least direct gap is weak: its Kane energy 2|p|²/m is 0.04 eV, as a mean over polarisations (0.05 across c and 0.00 along c). The first transition at that point whose mean Kane energy is 1 eV or more lies 2.02 eV higher.", "The polarisations' onsets lie close together: their spread, from where one reaches 1 per μm to where all do, is 0.02 eV.", "Up to 11 eV, the mean ε₂, smoothed, has 5 peaks, of which the lowest in energy and the most prominent are 0.84 at 4.3 eV, 3.5 at 4.9 eV, 4.1 at 5.5 eV and 4.5 at 7.4 eV."]}, "run_times": {"this_property": ["HSE06 single point with band energies (20 atoms, 32 k-points, bands at 4 k-points, spin-polarised): 95 s on 16 vCPUs (AMD EPYC).", "r²SCAN+U single point with independent-particle optics, 2 runs (20 atoms, 256 k-points, spin-polarised): 35 s (1 k-point for the optics, 50 empty bands) and 31 min (71 empty bands) on 16 vCPUs (AMD EPYC).", "Together these used 8.8 vCPU-hours."]}}